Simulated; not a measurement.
{"formula": "In2S3", "space_group": "Imm2", "property": "orbital make-up of the electronic states", "method": {"name": "r²SCAN+rVV10, with Löwdin's projections of the states", "program": "our DFT code", "known_error": "In our tests on 61 crystals, our DFT code and VASP agreed within 0.05 eV on a centre and 1 point on a share nine times in ten, but another choice of orbitals often changes a share by 10 to 60% of itself, and typically moves a centre by 0.1 eV, or by 0.3 for an early metal's d and 0.7 for a metal's p."}, "notes": ["Our DFT code projects the states on free atoms' orbitals, made orthogonal by Löwdin's method, and our own script averages over energy, so counts and shares are approximate.", "A shell's centre is the mean energy of the middle 80% of its filled states, over all its element's atoms, and its marks are the means around their 10% and 90% points. Its count includes its share of the bonds, so a formally empty shell has one too.", "Energies are from the valence-band top, and states are counted down to −17 eV. A shell may have gaps between its marks, so its centre is a mean and needn't be a level. Weight in a distant band can pull a mark far out, and the centre too.", "The shares of the highest filled and the lowest empty state are means over any states that are degenerate with them. Those within 0.3 eV can differ, since a flatter band nearby can outweigh that state.", "The rest of the states lies in shells that aren't named, such as most elements' outer s, or in no orbital, as between the atoms.", "These states are calculated without spin–orbit coupling, which would split In 5p.", "The remaining notes are on the crystal's structure and ground state.", "The gap in r²SCAN+rVV10 is typically 20 to 30% too narrow, by our tests."], "values": {"filled_shells": {"In 5s": {"electrons_per_atom": 0.9, "centre_eV": -6.57, "lower_mark_eV": -13.0, "upper_mark_eV": -3.9}, "In 5p": {"electrons_per_atom": 1.5, "centre_eV": null, "lower_mark_eV": null, "upper_mark_eV": -1.9}, "S 3p": {"electrons_per_atom": 4.6, "centre_eV": -2.62, "lower_mark_eV": -5.4, "upper_mark_eV": -0.9}}, "shares_within_0.3_eV_of_the_valence_band_top_percent": {"S 3p": 96, "In 5p": 2, "the rest": 2}, "shares_within_0.3_eV_of_the_conduction_band_bottom_percent": {"In 5s": 47, "S 3p": 32, "In 5p": 3, "the rest": 17}, "shares_of_the_highest_filled_state_percent": {"S 3p": 98, "the rest": 1}, "shares_of_the_lowest_empty_state_percent": {"In 5s": 51, "S 3p": 28, "In 5p": 2, "the rest": 19}}, "structure": {"cell": {"a": 3.944, "b": 11.964, "c": 5.482}, "sites": [["In", "4d", 0, 0.1565, 0], ["S", "2a", 0, 0, 0.2718], ["S", "4d", 0, 0.3409, 0.2165]], "relaxed_in": "r²SCAN+rVV10", "starting_structure": "a calculated one from the Alexandria database"}, "ground_state": {"method": "r²SCAN+rVV10", "program": "our DFT code", "energy_above_hull_meV_per_atom": 69, "magnetic_order": "none"}, "notes_on_the_results": {"notes": ["Part of In 5p lies far down, among the s bands, which pull its lower mark down to −13.0 eV, and can pull its centre too, which comes out at −5.82 eV, so neither is given as a value.", "The remaining notes are on the crystal's structure and ground state.", "The crystal lies 69 meV per atom above another structure of this formula, a measured one (COD 4000813) in space group I4_1/amd."]}, "run_times": {"this_property": ["Our DFT code, r²SCAN+rVV10 single point with density of states (5 atoms, 7×7×7 k-mesh, 15×15×15 k-mesh for the density of states): 21 s on 16 vCPUs (AMD EPYC)."]}}